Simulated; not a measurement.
{"formula": "CaCrP2O7", "space_group": "P-1", "property": "lattice thermal conductivity", "of": {"temperature_K": 600}, "method": {"name": "the phonons' Boltzmann equation with three-phonon, four-phonon and isotope scattering but none by spins, and wave-like tunnelling between branches, on forces from r²SCAN+U", "program": "The DFT code, phono3py 4.13 and FourPhonon 1.3, with our own scripts for the force constants", "known_error": "In our test of r²SCAN near 300 K on 7 crystals with such strongly damped phonons, it was typically a factor of 1.4 from the measured value, and mostly too low. None of those was a metal or a magnet, or held hydrogen."}, "notes": ["The crystal is taken as perfectly ordered, and any mixing of its elements on one kind of site, as in a solid solution, would usually lower the conductivity, and greatly if their masses differ widely.", "The conductivity is a mean over directions, for the perfect lattice as it is at 0 K, whether or not that survives to this temperature.", "The force constants were fitted to the forces in 142 randomly displaced supercells, with Born charges found by perturbation theory with PBEsol+U, on the crystal as relaxed in that, with a U of 2.8 eV on Cr.", "The forces are those of the ferromagnetic state that was calculated, at 0 K. Heat that the spins carry is left out, and so is their scattering of phonons. That scattering would lower the lattice's part, above all where the spins are disordered. In our test at 300 K, MnF₂, MnO and MnTe, and NiO and Fe₂O₃ with a U, came out at 0.7 to 1.4 times their measured conductivities, but Cr₂O₃ at 3.4 times.", "The strongest bonds set the cubic forces' share, which says little of a loosely held atom.", "The carriers' medians are weighted by the heat that each mode carries, and that of the free path needn't be the product of the other two. These medians follow whichever modes still carry the heat, so more scattering can raise them.", "The carriers' speed along a direction is only its part that way, and the figures that name no direction are of the mean.", "Branches are counted from the lowest at each wavevector.", "The phonons' mesh has 343 wavevectors, and a listed mode's share of the heat is that of all its equivalent wavevectors together. The modes nearest Γ also stand for the longer waves that the mesh misses, so their shares, and those of the lowest frequencies, depend on the mesh. The four-phonon rates are sampled at random, so the lifetime and share of a mode that is scattered mostly that way can be far off.", "Tunnelling between branches is in the conductivity, and is left out of the shares of the heat and of the medians.", "An element's sites are numbered in the order in which the structure lists them.", "The heat capacity and the diffusivity too are the vibrations' alone.", "Wavevectors q are in the reciprocal axes of the conventional cell.", "The remaining notes are on the crystal's structure and ground state.", "In our tests on oxides, the gap in r²SCAN with a U missed measured ones by 0.5 eV on average, and was about as often too wide as too narrow.", "r²SCAN+U can choose the wrong magnetic order, or give one to a crystal that really has none."], "caution": "Some of these results are doubtful; see the notes after them.", "structure": {"cell": {"a": 6.398, "b": 6.45, "c": 7.052, "alpha": 67.43, "beta": 84.96, "gamma": 82.29}, "sites": [["Ca", "2i", 0.151, 0.226, 0.353], ["Cr", "2i", 0.333, 0.3988, 0.7388], ["P", "2i", 0.1611, 0.7359, 0.2377], ["P", "2i", 0.3638, 0.8656, 0.8227], ["O", "2i", 0.0136, 0.4004, 0.7714], ["O", "2i", 0.0908, 0.8848, 0.3562], ["O", "2i", 0.2211, 0.8999, 0.0118], ["O", "2i", 0.2524, 0.7138, 0.7544], ["O", "2i", 0.3516, 0.5625, 0.3227], ["O", "2i", 0.357, 0.109, 0.6641], ["O", "2i", 0.4169, 0.2329, 0.1031]], "relaxed_in": "r²SCAN+U (U = 1 eV on Cr)", "starting_structure": "a calculated one from the Materials Project"}, "values": {"conductivity_W_per_m_K": 2.1, "conductivity_by_axis_W_per_m_K": {"a": 2.1, "b": 2.7, "c": 1.7}, "principal_conductivities_W_per_m_K": [1.3, 2.3, 2.7], "isotopically_pure_conductivity_W_per_m_K": 2.1, "conductivity_in_100_nm_grains_W_per_m_K": 1.9, "conductivity_by_axis_within_one_100_nm_grain_W_per_m_K": {"a": 1.9, "b": 2.5, "c": 1.6}, "frequency_below_which_heat_is_carried_in_100_nm_grains_cm-1": {"50%": 83, "90%": 296}, "percent_of_heat_by_the_lowest_three_branches_in_100_nm_grains": 56, "lattice_thermal_diffusivity_mm2_per_s": 0.71, "isochoric_heat_capacity_MJ_per_m3_K": 2.96, "heat_carriers": {"median_free_path_nm": 6.0, "median_speed_km_per_s": 3.1, "median_lifetime_ps": 1.8, "percent_of_heat_capacity_that_carries_half_the_heat": 0.87}, "heat_carriers_along_the_best_direction": {"median_speed_km_per_s": 2.5, "median_lifetime_ps": 1.4, "percent_of_heat_capacity_that_carries_half_the_heat": 0.73}, "heat_carriers_along_the_worst_direction": {"median_speed_km_per_s": 1.7, "median_lifetime_ps": 1.9, "percent_of_heat_capacity_that_carries_half_the_heat": 0.56}, "frequency_below_which_heat_is_carried_cm-1": {"50%": 75, "90%": 279}, "percent_of_heat_by_frequency_cm-1": {"0 to 100": 62, "100 to 200": 20, "200 to 300": 10, "300 to 400": 3, "400 to 500": 0, "500 to 600": 1, "over 600": 4}, "percent_of_heat_by_branch": {"1": 18, "2": 22, "3": 20, "4": 3, "5": 3, "6": 2, "7 to 66": 32}, "modes_that_carry_the_most_heat": [{"branch": 3, "at": "q = (0, 1/7, 1/7)", "equivalent_wavevectors": 2, "frequency_cm-1": 65, "speed_km_per_s": 7.5, "lifetime_ps": 3.6, "percent_of_heat": 2.5}, {"branch": 2, "at": "q = (0, 1/7, 1/7)", "equivalent_wavevectors": 2, "frequency_cm-1": 37, "speed_km_per_s": 4.8, "lifetime_ps": 8.5, "percent_of_heat": 2.3}, {"branch": 3, "at": "q = (0, 1/7, 0)", "equivalent_wavevectors": 2, "frequency_cm-1": 60, "speed_km_per_s": 7.7, "lifetime_ps": 3.2, "percent_of_heat": 2.3}, {"branch": 3, "at": "q = (0, 0, 1/7)", "equivalent_wavevectors": 2, "frequency_cm-1": 40, "speed_km_per_s": 5.5, "lifetime_ps": 6.7, "percent_of_heat": 2.2}, {"branch": 3, "at": "q = (1/7, 0, 0)", "equivalent_wavevectors": 2, "frequency_cm-1": 56, "speed_km_per_s": 7.1, "lifetime_ps": 3.4, "percent_of_heat": 2.1}, {"branch": 2, "at": "q = (1/7, 0, 0)", "equivalent_wavevectors": 2, "frequency_cm-1": 28, "speed_km_per_s": 3.8, "lifetime_ps": 12, "percent_of_heat": 2.0}, {"branch": 3, "at": "q = (1/7, 1/7, 0)", "equivalent_wavevectors": 2, "frequency_cm-1": 75, "speed_km_per_s": 7.0, "lifetime_ps": 3.1, "percent_of_heat": 1.6}, {"branch": 1, "at": "q = (0, 0, 1/7)", "equivalent_wavevectors": 2, "frequency_cm-1": 21, "speed_km_per_s": 3.1, "lifetime_ps": 15, "percent_of_heat": 1.6}], "heat_capacity_weighted_anharmonic_linewidth_percent_of_frequency": 4.5, "cubic_forces_at_classical_thermal_displacements_percent_of_harmonic": 18, "four_phonon_percent_of_heat_carrying_phonons_scattering": 22, "tunnelling_percent_of_conductivity": 34}, "ground_state": {"method": "r²SCAN+U", "program": "dft", "energy_above_hull_meV_per_atom": 26, "magnetic_order": "ferromagnetic", "kind_of_order_is_decided_in_this_method": false}, "notes_on_the_results": {"notes": ["The direction of the lowest principal value lies 28° from the normal to a and b.", "The conductivity would be 22% higher without four-phonon scattering, and unchanged in the relaxation-time approximation.", "Our own correction for the longest sound waves, which phono3py's mesh samples poorly, gives 9% of the conductivity.", "The grains' walls are taken to scatter every phonon. The conductivity in grains includes 0.72 W/(m K) of tunnelling, which was calculated again with the walls' scattering added to the modes' widths. The values by axis within one grain include tunnelling.", "Tunnelling isn't calculated again for the mean values without four-phonon scattering and with one isotope of each element, but is held at 0.72 W/(m K).", "By the fitted force constants, the lowest optical mode at Γ is 87 cm⁻¹, with 52% of its kinetic energy on O (17% on O4), 23% on Cr and 18% on P (12% on P1); and the lowest mode of the waves that double the cell, at q = (0, 1/2, 1/2), is 48 cm⁻¹, with 40% of its kinetic energy on O (14% on O1), 24% on Ca, 20% on Cr and 16% on P (11% on P1). A mode can be low because its atoms are heavy, so these shares needn't show which atom is held most loosely.", "At 600 K its phonons are strongly damped. Heat then also shifts their frequencies, which is left out, and can change the value by a third or more.", "A separate calculation of its harmonic spectrum, by frozen waves, found no imaginary mode at its own wavevectors.", "The remaining notes are on the crystal's structure and ground state.", "Another structure of this formula, a measured one (COD 1534853) in space group P-1 too but with its atoms arranged differently, lies 10 meV per atom below the crystal.", "The magnetic order is undecided, since the lowest states are too close to rank with confidence."]}, "run_times": {"this_property": ["Drawing of randomly displaced supercells: 5 s on 4 vCPUs (AMD EPYC).", "r²SCAN+U single point, 146 runs (spin-polarised): from 14 s (66 atoms, 4 k-points) to 80 s (110 atoms, 2×2×2 k-mesh) on 16 vCPUs, summing to 82 min.", "PBEsol+U single point, 4 runs (22 atoms, spin-polarised): from 14 s (3×3×3 k-mesh, light settings) to 22 s (36 k-points) on 4 vCPUs (AMD EPYC), summing to 76 s.", "PBEsol+U single point (22 atoms, 160 k-points, spin-polarised): 27 s on 16 vCPUs (AMD EPYC).", "PBEsol+U search for the lowest filling of the orbitals, 2 runs (22 atoms, 12 k-points, spin-polarised, light settings): 10 to 30 s each on 4 vCPUs (AMD EPYC).", "PBEsol+U relaxation (22 atoms, 36 k-points, spin-polarised, 6 steps): 15 s on 16 vCPUs (AMD EPYC).", "PBEsol+U single point with band energies, 2 runs (22 atoms, 160 k-points, spin-polarised): 39 s (bands at 52 k-points) and 45 s (bands at 155 k-points) on 16 vCPUs (AMD EPYC).", "PBEsol+U DFPT permittivity and Born charges with their ground state (22 atoms, 72 k-points, spin-polarised): 3.6 min on 16 vCPUs (AMD EPYC).", "phono3py and FourPhonon, phonon Boltzmann transport with three-phonon scattering and randomly sampled four-phonon processes, after a fit of force constants to given forces (22 atoms, 343 three-phonon q-points): 21 min on 16 vCPUs (Intel Xeon).", "Together these used 29 vCPU-hours."]}}